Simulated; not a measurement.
{"series": "A molecule breaks one of a surface atom's bonds (the etchant: HF; the proton's relay: H₂O; the surface: α-cristobalite SiO₂(101) with 4.9 single silanols per nm²; the site: 1; the atom's end groups at first: F; the reacting element: Zr; the kind of bond: one to the solid; the earlier steps' gas: HF)", "what_changes": "the number of earlier steps on that atom", "about": "These values are gathered from the members' own records, and the series may have further members that aren't given here. A pair of members is compared in the methods that have both. The methods disagree on it if two put it in opposite orders, each by more than any stated margin, and it's otherwise too close to tell if one is within that margin. Signs are counted likewise. A percentage is null where the mean size is within the margin. Agreement between methods doesn't show that they're right.", "quantities": [{"quantity": "the largest rise on the whole way from the reactants to the products, any desorption included, in eV", "methods_and_checks": [{"for": ["0, (*O)₃ZrF, bond to *O (a back bond)", "2, (*O)ZrF₃, bond to *O (a back bond)"], "about": "Plane-wave PAW DFT on slabs in VASP 6.6.1, with no zero-point terms. A learned potential proposed the structures, r²SCAN+rVV10 converged them, and any other method is a single point on those. Where 17 saddles from the same search were set against experiments, mostly for small molecules on silicon and metals, r²SCAN+rVV10's energy from the gas was off by 0.38 eV on average (70% of their mean size), and too low in 16. Against seven measured activation energies of eliminations from silanes, halodisilanes and germanes in the gas, r²SCAN+rVV10 with zero-point terms was off by 0.18 eV on average (8%), and missed our mark on the changes between like reactions (0.28 eV off, or about 100% of their mean size). On those molecules ωB97M-V (7%) and CCSD(T) (5%) met our marks. The highest step of one atom's removal didn't predict the measured activation energies of eight whole etches of Si and SiO₂, and missed our mark. Three of those, all by halogens or their atoms, had a stage for which no path to a stable product was found, and the other five were off by 0.8 eV on average (about 80%). These checks, and any counts of repeated searches, are from calculations in our DFT code, another code. The quickest 26 of 28 steps that were searched afresh in both codes had the same sort of outcome, though in one a search found only a part of the path. Their r²SCAN+rVV10 barriers and other energies differed by a mean 0.018 eV (under 2%), and by at most 0.05 eV but for two reaction energies (0.13 and 0.28 eV), whose searches probably found different products. The other 2 weren't compared. RPBE has no dispersion term, so can put a state that dispersion binds, as it does a large adsorbed molecule, far too high. The methods' agreement is therefore also counted without it. A value “on a cluster” is a hybrid's on the slab, corrected to the named method on a cluster that is cut from it, and so isn't independent of that hybrid's."}, {"for": ["1, (*O)₂ZrF₂, bond to *O (a back bond)"], "about": "Plane-wave PAW DFT on slabs in VASP 6.6.1, with no zero-point terms. A learned potential proposed the structures, r²SCAN+rVV10 converged them, and any other method is a single point on those. Where 17 saddles from the same search were set against experiments, mostly for small molecules on silicon and metals, r²SCAN+rVV10's energy from the gas was off by 0.38 eV on average (70% of their mean size), and too low in 16. Against seven measured activation energies of eliminations from silanes, halodisilanes and germanes in the gas, r²SCAN+rVV10 with zero-point terms was off by 0.18 eV on average (8%), and missed our mark on the changes between like reactions (0.28 eV off, or about 100% of their mean size). On those molecules ωB97M-V (7%) and CCSD(T) (5%) met our marks. The highest step of one atom's removal didn't predict the measured activation energies of eight whole etches of Si and SiO₂, and missed our mark. Three of those, all by halogens or their atoms, had a stage for which no path to a stable product was found, and the other five were off by 0.8 eV on average (about 80%). These checks, and any counts of repeated searches, are from calculations in our DFT code, another code. The quickest 26 of 28 steps that were searched afresh in both codes had the same sort of outcome, though in one a search found only a part of the path. Their r²SCAN+rVV10 barriers and other energies differed by a mean 0.018 eV (under 2%), and by at most 0.05 eV but for two reaction energies (0.13 and 0.28 eV), whose searches probably found different products. The other 2 weren't compared. RPBE has no dispersion term, so can put a state that dispersion binds, as it does a large adsorbed molecule, far too high. The methods' agreement is therefore also counted without it."}], "members": [{"member": "0, (*O)₃ZrF, bond to *O (a back bond)", "note": "No saddle was found. Its own record lists a doubt. The bond may stay as a dative one, so this is an addition across it. It includes the relay's own desorption. In r²SCAN+rVV10 its surface after the step lies 0.35 eV above the lowest product found, so a better way to the gas may need up to that much less.", "r²SCAN+rVV10": 0.86, "CCSD(T) on a cluster": 0.77, "HSE06-D3(BJ)": 0.81, "rev-vdW-DF2": 0.8, "RPBE": 0.48, "ωB97M-V on a cluster": 0.79}, {"member": "1, (*O)₂ZrF₂, bond to *O (a back bond)", "note": "The bond may stay as a dative one, so this is an addition across it. It includes the relay's own desorption.", "r²SCAN+rVV10": 1.02, "HSE06-D3(BJ)": 0.98, "rev-vdW-DF2": 0.97, "RPBE": 0.51}, {"member": "2, (*O)ZrF₃, bond to *O (a back bond)", "note": "Other bonds changed too, so its value isn't this step's."}], "agreement": {"margin": 0.03, "all methods but CCSD(T) on a cluster and RPBE and ωB97M-V on a cluster": {"on_each_member's_sign": {"agree": 2, "disagree": 0}, "on_each_pair's_order": {"agree": 1, "disagree": 0}}, "all methods": {"on_each_member's_sign": {"agree": 2, "disagree": 0}, "on_each_pair's_order": {"agree": 0, "disagree": 0, "too_close_to_tell": 1}}, "HSE06-D3(BJ) against r²SCAN+rVV10": {"on_each_member's_sign": {"agree": 2, "disagree": 0}, "on_each_pair's_order": {"agree": 1, "disagree": 0}, "mean_difference": -0.045, "mean_absolute_difference_as_percent_of_the_mean_size": 4.8, "mean_absolute_difference_in_changes_between_members_as_percent_of_their_mean_size": 6.2}, "rev-vdW-DF2 against r²SCAN+rVV10": {"on_each_member's_sign": {"agree": 2, "disagree": 0}, "on_each_pair's_order": {"agree": 1, "disagree": 0}, "mean_difference": -0.055, "mean_absolute_difference_as_percent_of_the_mean_size": 5.9, "mean_absolute_difference_in_changes_between_members_as_percent_of_their_mean_size": 6.2}, "RPBE against r²SCAN+rVV10": {"on_each_member's_sign": {"agree": 2, "disagree": 0}, "on_each_pair's_order": {"agree": 0, "disagree": 0, "too_close_to_tell": 1}, "mean_difference": -0.445, "mean_absolute_difference_as_percent_of_the_mean_size": 47.3, "mean_absolute_difference_in_changes_between_members_as_percent_of_their_mean_size": 81.2}}}, {"quantity": "the saddle's energy from the gas, in eV", "methods_and_checks": [{"for": ["0, (*O)₃ZrF, bond to *O (a back bond)", "2, (*O)ZrF₃, bond to *O (a back bond)"], "about": "Plane-wave PAW DFT on slabs in VASP 6.6.1, with no zero-point terms. A learned potential proposed the structures, r²SCAN+rVV10 converged them, and any other method is a single point on those. Where 17 saddles from the same search were set against experiments, mostly for small molecules on silicon and metals, r²SCAN+rVV10's energy from the gas was off by 0.38 eV on average (70% of their mean size), and too low in 16. Against seven measured activation energies of eliminations from silanes, halodisilanes and germanes in the gas, r²SCAN+rVV10 with zero-point terms was off by 0.18 eV on average (8%), and missed our mark on the changes between like reactions (0.28 eV off, or about 100% of their mean size). On those molecules ωB97M-V (7%) and CCSD(T) (5%) met our marks. The highest step of one atom's removal didn't predict the measured activation energies of eight whole etches of Si and SiO₂, and missed our mark. Three of those, all by halogens or their atoms, had a stage for which no path to a stable product was found, and the other five were off by 0.8 eV on average (about 80%). These checks, and any counts of repeated searches, are from calculations in our DFT code, another code. The quickest 26 of 28 steps that were searched afresh in both codes had the same sort of outcome, though in one a search found only a part of the path. Their r²SCAN+rVV10 barriers and other energies differed by a mean 0.018 eV (under 2%), and by at most 0.05 eV but for two reaction energies (0.13 and 0.28 eV), whose searches probably found different products. The other 2 weren't compared. RPBE has no dispersion term, so can put a state that dispersion binds, as it does a large adsorbed molecule, far too high. The methods' agreement is therefore also counted without it. A value “on a cluster” is a hybrid's on the slab, corrected to the named method on a cluster that is cut from it, and so isn't independent of that hybrid's."}, {"for": ["1, (*O)₂ZrF₂, bond to *O (a back bond)"], "about": "Plane-wave PAW DFT on slabs in VASP 6.6.1, with no zero-point terms. A learned potential proposed the structures, r²SCAN+rVV10 converged them, and any other method is a single point on those. Where 17 saddles from the same search were set against experiments, mostly for small molecules on silicon and metals, r²SCAN+rVV10's energy from the gas was off by 0.38 eV on average (70% of their mean size), and too low in 16. Against seven measured activation energies of eliminations from silanes, halodisilanes and germanes in the gas, r²SCAN+rVV10 with zero-point terms was off by 0.18 eV on average (8%), and missed our mark on the changes between like reactions (0.28 eV off, or about 100% of their mean size). On those molecules ωB97M-V (7%) and CCSD(T) (5%) met our marks. The highest step of one atom's removal didn't predict the measured activation energies of eight whole etches of Si and SiO₂, and missed our mark. Three of those, all by halogens or their atoms, had a stage for which no path to a stable product was found, and the other five were off by 0.8 eV on average (about 80%). These checks, and any counts of repeated searches, are from calculations in our DFT code, another code. The quickest 26 of 28 steps that were searched afresh in both codes had the same sort of outcome, though in one a search found only a part of the path. Their r²SCAN+rVV10 barriers and other energies differed by a mean 0.018 eV (under 2%), and by at most 0.05 eV but for two reaction energies (0.13 and 0.28 eV), whose searches probably found different products. The other 2 weren't compared. RPBE has no dispersion term, so can put a state that dispersion binds, as it does a large adsorbed molecule, far too high. The methods' agreement is therefore also counted without it."}], "members": [{"member": "0, (*O)₃ZrF, bond to *O (a back bond)", "note": "A path with no barrier was found. The bond may stay as a dative one, so this is an addition across it."}, {"member": "1, (*O)₂ZrF₂, bond to *O (a back bond)", "note": "The bond may stay as a dative one, so this is an addition across it.", "r²SCAN+rVV10": -1.66, "HSE06-D3(BJ)": -1.44, "rev-vdW-DF2": -1.47, "RPBE": -0.72}, {"member": "2, (*O)ZrF₃, bond to *O (a back bond)", "note": "Its own record lists a doubt. Its path starts with one bond already parted, for which no saddle was located. Its saddle is very loose, or another motion's.", "r²SCAN+rVV10": -1.13, "HSE06-D3(BJ)": -0.73, "rev-vdW-DF2": -0.77, "RPBE": 0.27, "ωB97M-V on a cluster": -0.92}], "agreement": {"margin": 0.03, "all methods but RPBE and ωB97M-V on a cluster": {"on_each_member's_sign": {"agree": 2, "disagree": 0}, "on_each_pair's_order": {"agree": 1, "disagree": 0}}, "all methods": {"on_each_member's_sign": {"agree": 1, "disagree": 1}, "on_each_pair's_order": {"agree": 1, "disagree": 0}}, "HSE06-D3(BJ) against r²SCAN+rVV10": {"on_each_member's_sign": {"agree": 2, "disagree": 0}, "on_each_pair's_order": {"agree": 1, "disagree": 0}, "mean_difference": 0.31, "mean_absolute_difference_as_percent_of_the_mean_size": 22.2, "mean_absolute_difference_in_changes_between_members_as_percent_of_their_mean_size": 34.0}, "rev-vdW-DF2 against r²SCAN+rVV10": {"on_each_member's_sign": {"agree": 2, "disagree": 0}, "on_each_pair's_order": {"agree": 1, "disagree": 0}, "mean_difference": 0.275, "mean_absolute_difference_as_percent_of_the_mean_size": 19.7, "mean_absolute_difference_in_changes_between_members_as_percent_of_their_mean_size": 32.1}, "RPBE against r²SCAN+rVV10": {"on_each_member's_sign": {"agree": 1, "disagree": 1}, "on_each_pair's_order": {"agree": 1, "disagree": 0}, "mean_difference": 1.17, "mean_absolute_difference_as_percent_of_the_mean_size": 83.9, "mean_absolute_difference_in_changes_between_members_as_percent_of_their_mean_size": 86.8}}}, {"quantity": "the reaction energy, in eV", "methods_and_checks": [{"for": ["0, (*O)₃ZrF, bond to *O (a back bond)", "2, (*O)ZrF₃, bond to *O (a back bond)"], "about": "Plane-wave PAW DFT on slabs in VASP 6.6.1, with no zero-point terms. A learned potential proposed the structures, r²SCAN+rVV10 converged them, and any other method is a single point on those. Where 17 saddles from the same search were set against experiments, mostly for small molecules on silicon and metals, r²SCAN+rVV10's energy from the gas was off by 0.38 eV on average (70% of their mean size), and too low in 16. Against seven measured activation energies of eliminations from silanes, halodisilanes and germanes in the gas, r²SCAN+rVV10 with zero-point terms was off by 0.18 eV on average (8%), and missed our mark on the changes between like reactions (0.28 eV off, or about 100% of their mean size). On those molecules ωB97M-V (7%) and CCSD(T) (5%) met our marks. The highest step of one atom's removal didn't predict the measured activation energies of eight whole etches of Si and SiO₂, and missed our mark. Three of those, all by halogens or their atoms, had a stage for which no path to a stable product was found, and the other five were off by 0.8 eV on average (about 80%). These checks, and any counts of repeated searches, are from calculations in our DFT code, another code. The quickest 26 of 28 steps that were searched afresh in both codes had the same sort of outcome, though in one a search found only a part of the path. Their r²SCAN+rVV10 barriers and other energies differed by a mean 0.018 eV (under 2%), and by at most 0.05 eV but for two reaction energies (0.13 and 0.28 eV), whose searches probably found different products. The other 2 weren't compared. RPBE has no dispersion term, so can put a state that dispersion binds, as it does a large adsorbed molecule, far too high. The methods' agreement is therefore also counted without it. A value “on a cluster” is a hybrid's on the slab, corrected to the named method on a cluster that is cut from it, and so isn't independent of that hybrid's."}, {"for": ["1, (*O)₂ZrF₂, bond to *O (a back bond)"], "about": "Plane-wave PAW DFT on slabs in VASP 6.6.1, with no zero-point terms. A learned potential proposed the structures, r²SCAN+rVV10 converged them, and any other method is a single point on those. Where 17 saddles from the same search were set against experiments, mostly for small molecules on silicon and metals, r²SCAN+rVV10's energy from the gas was off by 0.38 eV on average (70% of their mean size), and too low in 16. Against seven measured activation energies of eliminations from silanes, halodisilanes and germanes in the gas, r²SCAN+rVV10 with zero-point terms was off by 0.18 eV on average (8%), and missed our mark on the changes between like reactions (0.28 eV off, or about 100% of their mean size). On those molecules ωB97M-V (7%) and CCSD(T) (5%) met our marks. The highest step of one atom's removal didn't predict the measured activation energies of eight whole etches of Si and SiO₂, and missed our mark. Three of those, all by halogens or their atoms, had a stage for which no path to a stable product was found, and the other five were off by 0.8 eV on average (about 80%). These checks, and any counts of repeated searches, are from calculations in our DFT code, another code. The quickest 26 of 28 steps that were searched afresh in both codes had the same sort of outcome, though in one a search found only a part of the path. Their r²SCAN+rVV10 barriers and other energies differed by a mean 0.018 eV (under 2%), and by at most 0.05 eV but for two reaction energies (0.13 and 0.28 eV), whose searches probably found different products. The other 2 weren't compared. RPBE has no dispersion term, so can put a state that dispersion binds, as it does a large adsorbed molecule, far too high. The methods' agreement is therefore also counted without it."}], "members": [{"member": "0, (*O)₃ZrF, bond to *O (a back bond)", "note": "Its own record lists a doubt. The bond may stay as a dative one, so this is an addition across it. It's to the lowest product found, which is at another bond or site than the path. The path's own is -1.05 eV in r²SCAN+rVV10.", "r²SCAN+rVV10": -1.39, "HSE06-D3(BJ)": -1.24, "rev-vdW-DF2": -1.26, "RPBE": -0.92}, {"member": "1, (*O)₂ZrF₂, bond to *O (a back bond)", "note": "The bond may stay as a dative one, so this is an addition across it. It's to the lowest product found, which is at another bond or site than the path. The path's own is -0.81 eV in r²SCAN+rVV10.", "r²SCAN+rVV10": -0.89, "HSE06-D3(BJ)": -0.73, "rev-vdW-DF2": -0.77, "RPBE": -0.47}, {"member": "2, (*O)ZrF₃, bond to *O (a back bond)", "note": "Its own record lists a doubt. It's to the lowest product found. The path's own is +0.89 eV in r²SCAN+rVV10.", "r²SCAN+rVV10": 0.79, "HSE06-D3(BJ)": 0.84, "rev-vdW-DF2": 0.58, "RPBE": -0.22}], "agreement": {"margin": 0.03, "all methods but RPBE": {"on_each_member's_sign": {"agree": 3, "disagree": 0}, "on_each_pair's_order": {"agree": 3, "disagree": 0}}, "all methods": {"on_each_member's_sign": {"agree": 2, "disagree": 1}, "on_each_pair's_order": {"agree": 3, "disagree": 0}}, "HSE06-D3(BJ) against r²SCAN+rVV10": {"on_each_member's_sign": {"agree": 3, "disagree": 0}, "on_each_pair's_order": {"agree": 3, "disagree": 0}, "mean_difference": 0.12, "mean_absolute_difference_as_percent_of_the_mean_size": 11.7, "mean_absolute_difference_in_changes_between_members_as_percent_of_their_mean_size": 5.0}, "rev-vdW-DF2 against r²SCAN+rVV10": {"on_each_member's_sign": {"agree": 3, "disagree": 0}, "on_each_pair's_order": {"agree": 3, "disagree": 0}, "mean_difference": 0.0133, "mean_absolute_difference_as_percent_of_the_mean_size": 15.0, "mean_absolute_difference_in_changes_between_members_as_percent_of_their_mean_size": 15.6}, "RPBE against r²SCAN+rVV10": {"on_each_member's_sign": {"agree": 2, "disagree": 1}, "on_each_pair's_order": {"agree": 3, "disagree": 0}, "mean_difference": -0.04, "mean_absolute_difference_as_percent_of_the_mean_size": 61.9, "mean_absolute_difference_in_changes_between_members_as_percent_of_their_mean_size": 67.9}}}]}